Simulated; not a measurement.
{"formula": "Ba2CaRe2N6", "space_group": "C2/m", "property": "relaxed structure and formation energy", "method": {"name": "r²SCAN", "program": "our DFT code", "known_error": "On compounds other than oxides and halides in our tests, it missed measured formation enthalpies by 0.06 eV per atom and volumes by 1.6% on average. Its competing phases and elements may have used any of our builds. Put on one zero, their energies agreed within 0.13 meV per atom in nine of ten, but about one magnetic run in fifty ended in another state."}, "notes": ["A learned potential took the relaxation's first steps, and DFT finished it. No distortion of lower symmetry was looked for, except any that an order of spins or orbitals brings, so the crystal may be unstable against one.", "The values with spin–orbit coupling rest on a further run, with no atom moved. All the others leave it out. In our tests on six compounds, our DFT code and VASP differed by 0.01 eV per atom on average in the coupling's effect on the formation energy.", "The hull is built from a list of measured and predicted phases of these elements, in the same method. Most of those were relaxed by a learned potential and then loosely by DFT, which in a few left the potential's cell as it was.", "In our tests the cohesive energies of 22 transition metals missed by 0.4 eV per atom on average, and a compound carries its elements' errors in proportion.", "A label such as N1 counts that element's sites, in the structure's order.", "The formation energy is relative to bcc Ba, fcc Ca, hcp Re and N₂ molecules.", "Our list of phases has no other structure of this formula, so none was compared.", "The gap in r²SCAN is typically 20 to 30% too narrow, by our tests."], "values": {"formation_energy_eV_per_atom": -0.872, "energy_above_hull_meV_per_atom": 0, "cohesive_energy_eV_per_atom": 5.41, "band_gap_eV": 2.0, "gap_is_direct": false, "least_direct_gap_eV": 2.16, "density_g_per_cm3": 6.28, "volume_Å3_per_atom": 18.53, "magnetic_order": "none", "formation_energy_with_spin_orbit_eV_per_atom": -0.86, "band_gap_with_spin_orbit_eV": 1.97, "least_direct_gap_with_spin_orbit_eV": 2.12, "dimensions_of_bonding": 3, "is_polar": false, "nearest_neighbours_Å": {"Re–N": 1.77, "Ca–N": 2.42, "Ba–N": 2.88}, "neighbours": {"Ba": "9 N at 2.88 to 3.34 Å", "Ca": "6 N (4 at 2.42 and 2 at 2.53 Å) [CaN₆ octahedron, angles 84 to 96°]", "Re": "3 N at 1.77 Å and 1 Re at 2.64 Å [ReN₃, with angles of 112 and 116°]", "N1": "1 Re at 1.77 Å, 1 Ca at 2.53 Å and 3 Ba (1 at 2.90 and 2 at 3.28 Å)", "N2": "1 Re at 1.77 Å, 1 Ca at 2.42 Å and 3 Ba (1 at 2.88, 1 at 3.02 and 1 at 3.34 Å)"}, "shortest_distances_of_other_pairs_Å": {"Ba–Re": 3.45, "Ca–Re": 3.89, "Ba–Ba": 3.9, "Ba–Ca": 3.92}, "lowest_mixture_of_other_formulas": [{"formula": "Ba3CaRe2N6", "space_group": "P-3m1", "share_of_atoms": 0.545, "formation_energy_eV_per_atom": -0.982, "structure_is_from": "Alexandria"}, {"formula": "BaReN3", "space_group": "Pbcm", "share_of_atoms": 0.227, "formation_energy_eV_per_atom": -0.698, "structure_is_from": "our own calculations"}, {"formula": "CaReN3", "space_group": "C2/c", "share_of_atoms": 0.227, "formation_energy_eV_per_atom": -0.699, "structure_is_from": "the Materials Project"}], "energy_above_that_mixture_meV_per_atom": -19}, "structure": {"cell": {"a": 10.776, "b": 6.174, "c": 7.231, "beta": 122.06}, "sites": [["Ba", "4i", 0.2123, 0, 0.6974], ["Ca", "2a", 0, 0, 0], ["Re", "4i", 0.4646, 0, 0.2953], ["N", "4i", 0.2706, 0, 0.1375], ["N", "8j", 0.0513, 0.2617, 0.2814]], "relaxed_in": "r²SCAN", "before_relaxation": {"source": "a calculated one from the Alexandria database", "space_group": "C2/m", "cell": {"a": 10.883, "b": 6.224, "c": 7.311, "beta": 121.99}, "sites": [["Ba", "4i", 0.2138, 0, 0.6993], ["Ca", "2a", 0, 0, 0], ["Re", "4i", 0.4651, 0, 0.2962], ["N", "4i", 0.2708, 0, 0.1377], ["N", "8j", 0.0513, 0.2611, 0.2798]]}}, "notes_on_the_results": {"notes": ["Through its 9 N, Ba shares faces with 1 Ba and 1 Ca, edges with 4 Ba, 3 Ca and 3 Re, and corners with 6 Ba and 3 Re. Through its 6 N, Ca shares faces with 2 Ba, edges with 6 Ba, and corners with 6 Re. Through its 3 N, Re shares edges with 3 Ba, and corners with 3 Ba and 3 Ca.", "No moments survive from a start with parallel spins.", "The band gap is indirect, from a point near k = (0.25, 0, 0) to a point near k = (0, 0.54, 0). The least direct gap lies at the zone-boundary point k = (0.5, 0.5, 0). Here k is in the reciprocal axes of the conventional cell."]}, "run_times": {"relaxation_and_ground_state": ["The learned potential PET-MAD, first guess at the structure, which DFT may not use (11 atoms): 10 s on 4 vCPUs (Intel Xeon).", "Our DFT code, r²SCAN single point, 3 runs (11 atoms): from 6 s (36 k-points) to 16 s (180 k-points) on 4 vCPUs, summing to 32 s.", "Our DFT code, r²SCAN relaxation (11 atoms, 48 k-points, 7 steps): 17 s on 4 vCPUs (Intel Xeon).", "Our DFT code, r²SCAN single point with band energies (11 atoms, 48 k-points, bands at 108 k-points): 7 s on 16 vCPUs (AMD EPYC).", "Our DFT code, r²SCAN single point with band energies, 2 runs (11 atoms, 48 k-points): 6 s (bands at 10 k-points) and 13 s (bands at 55 k-points) on 4 vCPUs.", "Our DFT code, r²SCAN+SOC single point with band energies (11 atoms, 36 k-points, bands at 14 k-points): 9 s on 16 vCPUs (AMD EPYC).", "Together these used 9.5 vCPU-minutes."]}}